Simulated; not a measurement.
{"material": "amorphous SiO₂/largely crystalline HfO₂ with an oxide layer of Mg", "family": "dipole layers between amorphous silica and largely crystalline hafnia", "design": {"dopant": "Mg", "codopant": null, "share": 50}, "added_cations_1e14_per_cm2": {"Mg": 7.26}, "method": "Learned potentials made this structure. NEP89 quenched the two films, and PET-MAD relaxed them, and then, with every mass set to 25 u, melted the middle of the stack at 5000 K, held it at 3200 K for 4.5 ps, cooled it to 1400 K in 9 ps and then to 100 K, and relaxed it. r²SCAN at 500 eV (PAW, Γ point, dipole correction) then relaxed it for up to 12 steps, towards 0.12 eV/Å. Atoms tagged 0 stayed where the potentials put them, and those tagged 2 moved as one body. A threshold shift is the vacuum step of a blank, which is the same stack with a layer of HfO₂, less this stack's.", "check_against_measurements": "This method missed its check: for six elements, differences between mean shifts were 0.32 V off, where 0.25 was allowed and predicting no change gives 0.44. That supports a large change's direction, and not its size. The other quantities are unchecked.", "limits": "There is no silicon channel, gate metal or fixed charge, and the layer was put at the interface by hand. The potentials have no explicit long-range electrostatics. PET-MAD's energies favour large dipoles more than r²SCAN's do, so it probably exaggerates differences between layers. The slab's free faces can set its gap.", "note": "This is one small glass. Its step scatters by about 0.8 V from glass to glass, so only the mean of many is a prediction. A state's shares are as the DFT code divides it among the atoms, and another division would give other shares.", "caution": "Some of these results are doubtful; see the notes after them.", "zero_of_the_shifts": "The blank only adds HfO₂ to HfO₂, which should shift nothing, yet its vacuum step lies 0.26 ± 0.05 V from that of the stack with no layer, for an unknown cause. So the zero of these shifts is unsure by about that much, and those from the blank were mostly more negative than the measured ones.", "threshold_shift_of_all_cells_V": {"mean": -0.404, "standard_error": 0.085, "cells": 128, "mean_from_the_stack_with_no_layer": -0.139}, "r2SCAN": {"vacuum_step_hafnia_less_silica_eV": -2.152, "slab_gap_eV": 3.502, "highest_filled_state_shares": {"O": 0.95, "Si": 0.04, "Hf": 0.0, "Mg": 0.02}, "lowest_empty_state_shares": {"O": 0.4, "Si": 0.0, "Hf": 0.6, "Mg": 0.0}, "threshold_shift_V": 1.097, "largest_force_left_eV_per_angstrom": 0.076, "dopants": {"Mg": {"effective_coordination_number": 4.09, "oxygen_bond_angstrom": 1.993, "share_of_its_oxygens_on_Si": 0.54, "share_of_its_oxygens_on_Hf": 0.54}}, "Si_O_Si_bridges": 41, "oxygens_on_one_Si": 14, "O_O_bonds": 0}, "structure_from_the_learned_potentials": {"cell_angstrom": [10.5, 10.5, 28.0], "elements": "O Si O O O Si Si Si Si O O Si O O Si O O Si O O O Si O O O O O Si Si Si O O O O O Si O Si O Si O O O Si Si O O O Si Si O O Si O Si O O O O O O Si O O Si O O O O O O Si Hf O O Hf O Hf O Hf O O Hf O Hf O O O O O Hf Hf Hf O O Hf O O O Hf O Hf O Hf O O O O Hf Hf Hf Hf O Hf O O O Hf O O O O O Hf O Hf O O O O Hf O O O O Hf O O O O O Hf O O O O O O Mg Mg Mg Mg Mg Mg Mg O O O O Mg", "tags": "0001011010000111101011011110001101000101110000011001111010000110010101112222112111222211111122212211222211112211122221122121221111122111212222111111111111111111", "positions_angstrom": [[9.705, 2.914, 5.258], [5.353, 4.503, 6.669], [2.316, 9.972, 5.783], [9.616, 0.211, 9.717], [0.91, 6.389, 7.599], [7.736, 2.44, 12.39], [9.26, 0.044, 13.738], [0.956, 6.766, 5.999], [5.211, 6.29, 14.496], [6.154, 0.969, 7.864], [7.594, 1.298, 5.696], [10.492, 2.656, 8.408], [0.578, 3.699, 7.313], [9.072, 5.944, 10.25], [5.534, 0.651, 11.151], [2.128, 4.873, 9.6], [1.533, 10.189, 10.471], [9.18, 1.547, 6.035], [5.868, 10.107, 9.874], [6.654, 5.392, 6.29], [2.634, 6.041, 11.964], [1.429, 10.078, 12.08], [1.204, 1.643, 8.786], [5.916, 7.783, 14.469], [8.823, 1.512, 13.154], [0.412, 4.691, 11.649], [1.407, 2.899, 14.074], [7.882, 5.614, 7.295], [3.874, 9.891, 6.319], [2.011, 6.292, 8.784], [5.341, 5.759, 12.962], [6.465, 6.191, 9.952], [5.508, 2.968, 6.152], [5.897, 3.793, 10.721], [10.183, 0.298, 5.685], [0.75, 9.684, 6.248], [4.953, 0.424, 5.617], [9.554, 4.483, 10.803], [9.308, 1.839, 7.633], [2.683, 7.571, 11.32], [2.031, 8.612, 12.4], [6.132, 5.391, 15.489], [0.666, 5.363, 5.176], [6.073, 1.426, 6.299], [3.725, 6.947, 6.482], [9.153, 5.271, 6.45], [5.13, 4.514, 8.29], [4.17, 7.982, 11.02], [1.974, 4.762, 11.243], [10.303, 4.247, 5.992], [4.221, 5.457, 6.024], [9.899, 3.44, 9.646], [0.61, 0.14, 9.22], [7.792, 8.268, 10.501], [6.266, 4.612, 9.444], [3.804, 10.355, 7.883], [5.124, 0.058, 12.525], [2.442, 7.147, 5.546], [4.506, 8.368, 6.244], [0.769, 9.697, 7.881], [0.193, 8.203, 5.782], [7.927, 6.959, 9.641], [8.06, 9.473, 13.902], [7.91, 7.113, 7.945], [4.909, 0.551, 8.833], [1.728, 7.377, 9.976], [7.689, 4.542, 8.516], [4.468, 1.457, 10.124], [3.37, 6.848, 8.078], [7.047, 1.367, 11.291], [8.485, 3.728, 11.745], [2.566, 2.389, 13.092], [0.83, 6.608, 22.385], [0.822, 2.606, 20.817], [0.83, 5.131, 21.001], [4.328, 1.354, 22.398], [0.128, 1.49, 17.414], [9.752, 5.302, 16.843], [2.58, 5.458, 22.817], [0.901, 2.749, 18.696], [5.837, 0.281, 15.458], [7.82, 8.826, 16.943], [6.078, 4.018, 21.291], [6.08, 0.206, 22.824], [0.826, 1.351, 22.397], [7.826, 10.385, 21.003], [6.172, 9.143, 19.158], [2.537, 3.917, 19.188], [2.463, 1.328, 18.801], [5.946, 3.662, 19.108], [4.74, 1.976, 15.618], [4.113, 2.677, 18.73], [7.829, 6.607, 22.388], [4.325, 7.855, 20.81], [0.828, 10.386, 20.996], [0.215, 2.311, 15.522], [2.577, 2.648, 22.772], [7.823, 2.608, 20.812], [9.848, 0.44, 15.221], [0.741, 7.911, 18.586], [6.081, 7.897, 22.765], [7.828, 1.356, 22.396], [4.329, 10.382, 21.009], [2.578, 4.016, 21.296], [7.878, 0.908, 17.925], [6.433, 2.774, 16.554], [4.038, 2.627, 13.799], [6.696, 3.024, 13.484], [6.078, 9.269, 21.293], [9.577, 9.272, 21.282], [6.322, 10.255, 17.333], [2.746, 5.257, 16.61], [7.93, 4.633, 17.436], [4.329, 6.602, 22.393], [2.572, 7.9, 22.763], [9.571, 2.652, 22.774], [7.824, 7.857, 20.803], [2.751, 10.321, 17.449], [2.632, 8.729, 19.136], [9.579, 5.462, 22.815], [4.328, 5.131, 21.002], [9.586, 9.116, 19.118], [9.579, 7.903, 22.753], [4.554, 7.748, 18.703], [4.325, 2.604, 20.812], [2.577, 9.268, 21.288], [9.304, 3.614, 15.491], [10.449, 10.059, 12.752], [9.546, 6.589, 18.525], [4.397, 9.054, 17.202], [7.937, 7.749, 18.703], [9.58, 0.208, 22.813], [6.078, 5.456, 22.816], [1.218, 6.442, 17.241], [0.971, 9.363, 17.228], [7.703, 2.875, 18.381], [2.574, 0.206, 22.816], [3.954, 6.036, 17.916], [7.828, 5.135, 21.0], [0.83, 7.857, 20.799], [6.075, 2.648, 22.767], [9.576, 4.02, 21.297], [3.909, 3.531, 16.861], [9.582, 3.547, 19.112], [4.83, 1.053, 17.851], [3.667, 6.088, 15.075], [2.254, 0.864, 12.67], [1.032, 3.878, 16.852], [5.11, 3.87, 12.489], [6.033, 9.652, 13.899], [7.378, 3.891, 15.203], [7.911, 10.131, 10.052], [7.868, 7.868, 15.122], [5.925, 5.064, 17.425], [9.58, 10.313, 17.257], [6.303, 6.659, 18.533], [2.758, 3.439, 11.818], [2.954, 1.0, 15.903], [9.144, 6.516, 15.554], [5.682, 7.062, 11.522]]}, "structure_after_r2SCAN": {"cell_angstrom": [10.5, 10.5, 28.0], "elements": "O Si O O O Si Si Si Si O O Si O O Si O O Si O O O Si O O O O O Si Si Si O O O O O Si O Si O Si O O O Si Si O O O Si Si O O Si O Si O O O O O O Si O O Si O O O O O O Si Hf O O Hf O Hf O Hf O O Hf O Hf O O O O O Hf Hf Hf O O Hf O O O Hf O Hf O Hf O O O O Hf Hf Hf Hf O Hf O O O Hf O O O O O Hf O Hf O O O O Hf O O O O Hf O O O O O Hf O O O O O O Mg Mg Mg Mg Mg Mg Mg O O O O Mg", "tags": "0001011010000111101011011110001101000101110000011001111010000110010101112222112111222211111122212211222211112211122221122121221111122111212222111111111111111111", "positions_angstrom": [[9.705, 2.914, 5.258], [5.353, 4.503, 6.669], [2.316, 9.972, 5.783], [9.656, 0.169, 9.756], [0.91, 6.389, 7.599], [7.766, 2.591, 12.329], [9.4, 0.278, 13.632], [0.956, 6.766, 5.999], [5.398, 6.568, 14.345], [6.154, 0.969, 7.864], [7.594, 1.298, 5.696], [10.492, 2.656, 8.408], [0.578, 3.699, 7.313], [9.139, 6.02, 10.184], [5.57, 0.808, 11.115], [2.121, 4.863, 9.548], [1.635, 10.202, 10.427], [9.18, 1.547, 6.035], [5.896, 10.172, 9.912], [6.654, 5.392, 6.29], [2.734, 6.02, 11.915], [1.572, 10.124, 12.037], [1.204, 1.643, 8.786], [6.088, 8.053, 14.364], [8.944, 1.73, 13.034], [0.442, 4.782, 11.622], [1.508, 2.955, 13.893], [7.882, 5.614, 7.295], [3.874, 9.891, 6.319], [2.011, 6.292, 8.784], [5.543, 6.026, 12.824], [6.48, 6.179, 9.939], [5.508, 2.968, 6.152], [5.928, 3.772, 10.704], [10.183, 0.298, 5.685], [0.75, 9.684, 6.248], [4.953, 0.424, 5.617], [9.597, 4.564, 10.76], [9.308, 1.839, 7.633], [2.726, 7.574, 11.294], [2.076, 8.621, 12.384], [6.317, 5.662, 15.33], [0.666, 5.363, 5.176], [6.073, 1.426, 6.299], [3.725, 6.947, 6.482], [9.153, 5.271, 6.45], [5.13, 4.514, 8.29], [4.179, 8.044, 10.939], [1.999, 4.777, 11.182], [10.303, 4.247, 5.992], [4.221, 5.457, 6.024], [9.914, 3.45, 9.658], [0.642, 0.132, 9.22], [7.691, 8.25, 10.522], [6.273, 4.611, 9.43], [3.804, 10.355, 7.883], [5.157, 0.257, 12.506], [2.442, 7.147, 5.546], [4.506, 8.368, 6.244], [0.769, 9.697, 7.881], [0.193, 8.203, 5.782], [7.926, 6.957, 9.62], [8.193, 9.716, 13.74], [7.91, 7.113, 7.945], [4.909, 0.551, 8.833], [1.722, 7.357, 9.991], [7.689, 4.542, 8.516], [4.477, 1.524, 10.07], [3.37, 6.848, 8.078], [7.106, 1.468, 11.268], [8.461, 3.917, 11.706], [2.692, 2.435, 12.948], [1.058, 6.946, 22.191], [1.049, 2.943, 20.622], [1.058, 5.469, 20.807], [4.556, 1.692, 22.203], [0.361, 1.766, 17.265], [9.974, 5.614, 16.682], [2.807, 5.795, 22.623], [1.134, 3.07, 18.5], [6.107, 0.609, 15.313], [8.035, 9.141, 16.769], [6.305, 4.355, 21.097], [6.308, 0.543, 22.629], [1.054, 1.688, 22.202], [8.054, 10.722, 20.808], [6.393, 9.478, 18.979], [2.767, 4.256, 18.982], [2.703, 1.664, 18.602], [6.164, 4.009, 18.933], [5.002, 2.283, 15.402], [4.347, 3.001, 18.529], [8.056, 6.944, 22.193], [4.552, 8.192, 20.615], [1.056, 10.724, 20.801], [0.34, 2.576, 15.384], [2.804, 2.985, 22.577], [8.051, 2.945, 20.617], [9.954, 0.707, 15.117], [0.975, 8.237, 18.386], [6.308, 8.235, 22.57], [8.055, 1.693, 22.201], [4.557, 10.72, 20.814], [2.806, 4.353, 21.101], [8.115, 1.239, 17.795], [6.676, 3.088, 16.428], [4.138, 2.854, 13.621], [6.747, 3.162, 13.469], [6.305, 9.606, 21.098], [9.805, 9.609, 21.087], [6.575, 10.604, 17.186], [2.962, 5.549, 16.458], [8.137, 5.003, 17.29], [4.556, 6.939, 22.198], [2.799, 8.238, 22.568], [9.798, 2.989, 22.579], [8.051, 8.194, 20.608], [2.997, 10.638, 17.256], [2.861, 9.068, 18.952], [9.807, 5.8, 22.621], [4.555, 5.468, 20.808], [9.813, 9.447, 18.927], [9.806, 8.24, 22.558], [4.775, 8.083, 18.508], [4.552, 2.941, 20.618], [2.804, 9.606, 21.093], [9.468, 3.912, 15.359], [10.599, 10.241, 12.706], [9.771, 6.928, 18.346], [4.629, 9.368, 17.006], [8.161, 8.067, 18.515], [9.807, 0.545, 22.619], [6.306, 5.793, 22.621], [1.436, 6.734, 17.083], [1.21, 9.671, 17.036], [7.921, 3.223, 18.194], [2.801, 0.543, 22.622], [4.179, 6.363, 17.733], [8.055, 5.472, 20.806], [1.058, 8.194, 20.604], [6.303, 2.986, 22.572], [9.804, 4.357, 21.102], [4.148, 3.83, 16.658], [9.823, 3.894, 18.913], [5.062, 1.364, 17.688], [3.851, 6.37, 14.908], [2.458, 0.876, 12.612], [1.251, 4.158, 16.644], [5.204, 4.141, 12.432], [6.18, 9.905, 13.822], [7.572, 4.193, 15.044], [7.936, 10.14, 10.098], [8.057, 8.133, 14.962], [6.138, 5.402, 17.27], [9.79, 10.608, 17.116], [6.52, 7.002, 18.352], [2.742, 3.406, 11.629], [3.247, 1.28, 15.708], [9.353, 6.812, 15.398], [5.841, 7.371, 11.37]]}, "notes_on_the_results": {"known_limit": "The melt's height was fixed by an assumed volume for each oxide, mostly near its crystal's, so the added thickness largely repeats that input, and says little about which volumes suit a glass. Also, the blank's own HfO₂ opens about two Si–O–Si bridges a cell, and leaves about four more oxygens on one Si, so a gain in bridges against the blank needn't mean that a layer makes any. "}, "run_times": ["melt and quench of 2 cells with the learned potential PET-MAD, 64 runs (160 atoms): 1,959 to 4,689 s each on 4 vCPUs (AMD EPYC, Intel Xeon).", "r²SCAN relaxation, 128 runs (160 atoms): 95 to 532 s each on 16 vCPUs (AMD EPYC, Intel Xeon).", "HSE06 single point, 4 runs (160 atoms): 400 to 609 s each on 16 vCPUs (AMD EPYC, Intel Xeon)."]}